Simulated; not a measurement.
{"formula": "Mg3NbPt12", "space_group": "P4/mmm", "property": "relaxed structure and formation energy", "method": {"name": "r²SCAN", "program": "our DFT code", "known_error": "On alloys and other crystals with few anions or none in our tests, it missed measured formation enthalpies by 0.05 eV per atom and volumes by 1.5% on average. Its competing phases and elements may have used any of our builds. Put on one zero, their energies agreed within 0.13 meV per atom in nine of ten, but about one magnetic run in fifty ended in another state."}, "notes": ["A learned potential took the relaxation's first steps, and DFT finished it. No distortion of lower symmetry was looked for, except any that an order of spins or orbitals brings, so the crystal may be unstable against one.", "The values with spin–orbit coupling rest on a further run, with no atom moved. All the others leave it out. In our tests on six compounds, our DFT code and VASP differed by 0.01 eV per atom on average in the coupling's effect on the formation energy.", "The hull is built from a list of measured and predicted phases of these elements, in the same method. Most of those were relaxed by a learned potential and then loosely by DFT, which in a few left the potential's cell as it was.", "In our tests the cohesive energies of 22 transition metals missed by 0.4 eV per atom on average, and a compound carries its elements' errors in proportion.", "The states at the Fermi level are averaged over about 0.1 eV.", "A label such as Mg1 counts that element's sites, in the structure's order.", "The formation energy is relative to hcp Mg, bcc Nb and fcc Pt.", "Our list of phases has no other structure of this formula, so none was compared."], "values": {"formation_energy_eV_per_atom": -0.677, "energy_above_hull_meV_per_atom": 2, "cohesive_energy_eV_per_atom": 5.66, "band_gap_eV": 0.0, "states_at_fermi_level_per_eV_per_atom": 0.71, "unenhanced_sommerfeld_coefficient_mJ_per_K2_per_mol_of_atoms": 1.68, "density_g_per_cm3": 17.03, "volume_Å3_per_atom": 15.27, "magnetic_order": "none", "formation_energy_with_spin_orbit_eV_per_atom": -0.649, "band_gap_with_spin_orbit_eV": 0.0, "states_at_fermi_level_with_spin_orbit_per_eV_per_atom": 0.72, "dimensions_of_bonding": 3, "is_polar": false, "nearest_neighbours_Å": {"Mg–Pt": 2.75, "Nb–Pt": 2.77, "Pt–Pt": 2.77}, "neighbours": {"Mg1 and Mg2": "12 Pt at 2.75 to 2.84 Å [cuboctahedron]", "Nb": "12 Pt (8 at 2.77 and 4 at 2.79 Å) [cuboctahedron]", "Pt1, Pt3 and Pt4": "8 Pt at 2.78 to 2.80 Å and 4 Mg at 2.75 to 2.79 Å [cuboctahedron]", "Pt2": "8 Pt at 2.77 Å and 4 Nb at 2.79 Å [cuboctahedron]", "Pt5": "2 Nb at 2.77 Å, 8 Pt (2 at 2.77, 4 at 2.79 and 2 at 2.80 Å) and 2 Mg at 2.84 Å [cuboctahedron]"}, "shortest_distances_of_other_pairs_Å": {"Mg–Mg": 3.88, "Nb–Nb": 3.94, "Mg–Nb": 3.98}, "lowest_mixture_of_other_formulas": [{"formula": "MgPt3", "space_group": "Pm-3m", "share_of_atoms": 0.5, "formation_energy_eV_per_atom": -0.625, "structure_is_from": "the Materials Project"}, {"formula": "MgNbPt6", "space_group": "P4/mmm", "share_of_atoms": 0.5, "formation_energy_eV_per_atom": -0.734, "structure_is_from": "Alexandria"}], "energy_above_that_mixture_meV_per_atom": 2}, "structure": {"cell": {"a": 3.942, "c": 15.728}, "sites": [["Mg", "1a", 0, 0, 0], ["Mg", "2g", 0, 0, 0.2467], ["Nb", "1b", 0, 0, 0.5], ["Pt", "1c", 0.5, 0.5, 0], ["Pt", "1d", 0.5, 0.5, 0.5], ["Pt", "2h", 0.5, 0.5, 0.2498], ["Pt", "4i", 0, 0.5, 0.1244], ["Pt", "4i", 0, 0.5, 0.3764]], "relaxed_in": "r²SCAN", "before_relaxation": {"source": "a calculated one from the Alexandria database", "space_group": "P4/mmm", "cell": {"a": 3.972, "c": 15.867}, "sites": [["Mg", "1a", 0, 0, 0], ["Mg", "2g", 0, 0, 0.2469], ["Nb", "1b", 0, 0, 0.5], ["Pt", "1c", 0.5, 0.5, 0], ["Pt", "1d", 0.5, 0.5, 0.5], ["Pt", "2h", 0.5, 0.5, 0.2498], ["Pt", "4i", 0, 0.5, 0.1245], ["Pt", "4i", 0, 0.5, 0.3763]]}}, "notes_on_the_results": {"notes": ["The relaxed crystal is itself among the listed phases, one from Alexandria.", "No lower state came from starting with parallel or opposed spins."]}, "run_times": {"relaxation_and_ground_state": ["The learned potential PET-MAD, first guess at the structure, which DFT may not use (16 atoms): 14 s on 4 vCPUs (AMD EPYC).", "Our DFT code, r²SCAN single point, 2 runs (16 atoms): 11 s (32 k-points, spin-polarised) and 15 s (243 k-points, light settings) on 4 vCPUs (AMD EPYC).", "Our DFT code, r²SCAN single point, 13 runs (16 atoms): from 9 s to 24 s (both of those: 243 k-points, spin-polarised, light settings) on 16 vCPUs, summing to 3.2 min.", "Our DFT code, r²SCAN relaxation (16 atoms, 196 k-points, 5 steps): 18 s on 16 vCPUs (AMD EPYC).", "Our DFT code, r²SCAN single point with band energies (16 atoms, 196 k-points, bands at 111 k-points): 14 s on 16 vCPUs (AMD EPYC).", "Our DFT code, r²SCAN single point with density of states (16 atoms, 98 k-points, 784-point k-mesh for the density of states): 18 s on 16 vCPUs (Intel Xeon).", "Our DFT code, r²SCAN+SOC single point with density of states (16 atoms, 98 k-points, 784-point k-mesh for the density of states): 68 s on 16 vCPUs (Intel Xeon).", "Together these used 86 vCPU-minutes."]}}